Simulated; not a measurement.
{"formula": "Ag3BiF8", "space_group": "P2", "property": "lattice thermal conductivity", "of": {"temperature_K": 300}, "method": {"name": "harmonic phonons by finite displacements in r²SCAN", "program": "Our DFT code for the forces and phonopy 4.13 for the interpolation, with our own scripts for the force constants and sums", "known_error": "In our tests of r²SCAN, 11 of 136 crystals with a measured structure had an imaginary mode, and in 7 crystals whose lowest mode was at 20i to 73i cm⁻¹, VASP's lay within 9 cm⁻¹ of it."}, "notes": ["The electrons are smeared by 0.15 eV, which weakens any anomaly that comes from the Fermi surface.", "The k-points can move a metal's low modes far: in our tests a denser mesh raised one by half in one metal, and made a large imaginary one real in another.", "The spectrum is that of this magnetic state, and weak moments that the real metal lacks could hide an instability.", "Wavevectors q are in the reciprocal axes of the conventional cell.", "The vibrations are calculated without spin–orbit coupling, which can shift them with such heavy atoms.", "The remaining notes are on the crystal's structure and ground state.", "Without a U, r²SCAN can turn an insulating oxide or halide with moments into a metal.", "r²SCAN can give a metal moments that are too large, or that the real one lacks, and can choose the wrong order."], "caution": "Some of these results are doubtful; see the notes after them.", "structure": {"cell": {"a": 5.564, "b": 7.062, "c": 6.303, "beta": 116}, "sites": [["Ag", "1a", 0, 0, 0], ["Ag", "1b", 0, 0.2503, 0.5], ["Ag", "1c", 0.5, 0.4784, 0], ["Bi", "1b", 0, 0.7447, 0.5], ["F", "2e", 0.1918, 0.9987, 0.3849], ["F", "2e", 0.2078, 0.2547, 0.8721], ["F", "2e", 0.2092, 0.7069, 0.9006], ["F", "2e", 0.2695, 0.5131, 0.5404]], "relaxed_in": "r²SCAN", "starting_structure": "a calculated one from the Alexandria database"}, "values": {"conductivity_W_per_m_K": null}, "ground_state": {"method": "r²SCAN", "program": "our DFT code", "energy_above_hull_meV_per_atom": 123, "magnetic_order": "ferromagnetic"}, "notes_on_the_results": {"notes": ["No conductivity was calculated, since the Boltzmann equation needs every phonon to be real.", "The imaginary modes weren't calculated again with more k-points, although too few can make one where the bands are steep.", "There are imaginary modes at 8 of the 8 wavevectors that were calculated. The lowest calculated mode is 149i cm⁻¹ at q = (0, 1/2, 0). It has 94% of its kinetic energy on F, and moves the atoms mostly along b. F moves furthest. So in r²SCAN the crystal would distort at 0 K, but that functional can invent such a mode in a magnetic metal. In our test it gave a stable ferromagnet (hcp Co) a mode of about 250i cm⁻¹ in two codes, where PBEsol has a real one at 266 cm⁻¹.", "The remaining notes are on the crystal's structure and ground state.", "The crystal's relaxation began in space group C222 with 12 atoms in the primitive cell, and didn't keep that symmetry."]}, "run_times": {"this_property": ["Our DFT code, r²SCAN single point, 173 runs (spin-polarised): from 29 s (12 atoms, 320 k-points) to 4.7 min (24 atoms, 160 k-points) on 16 vCPUs, summing to 7.0 h.", "phonopy, phonon spectrum and thermal properties from given force constants (12 atoms): 1 s on 4 vCPUs (AMD EPYC).", "phonopy, phonon density of states from given force constants (12 atoms): 1 s on 4 vCPUs (AMD EPYC).", "Together these used 112 vCPU-hours."]}}